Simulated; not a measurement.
{"formula": "C4H4F3LiO6S", "space_group": "P2_1/c", "property": "spin–orbit splittings at the band edges", "method": {"name": "r²SCAN with spin–orbit coupling", "program": "dft", "known_error": "In our tests on 11 semiconductors with no atom heavier than tellurium, r²SCAN's split-off energies were typically 5% under the measured ones (in Carrier and Wei, arXiv:cond-mat/0403409), while its gaps are usually too narrow, and its spin splittings have had only one test against measurement (Sakano et al., arXiv:1205.3005)."}, "notes": ["The bands, and so the gap, were made self-consistent with spin–orbit coupling, with no atom moved.", "The crystal has an inversion, which with time reversal keeps every level twofold, so no band's spins are split.", "The remaining notes are on the crystal's structure and ground state.", "The gap in r²SCAN+rVV10 is typically 20 to 30% too narrow, by our tests."], "structure": {"cell": {"a": 5.084, "b": 10.403, "c": 16.215, "beta": 108.21}, "sites": [["Li", "4e", 0.1205, 0.0913, 0.4053], ["H", "4e", 0.2639, -0.0031, 0.7435], ["H", "4e", 0.2527, 0.6464, 0.7682], ["H", "4e", 0.4292, 0.1245, 0.6459], ["H", "4e", 0.4312, 0.5318, 0.6696], ["C", "4e", 0.1808, 0.6658, 0.4596], ["C", "4e", 0.2916, 0.2175, 0.2785], ["C", "4e", 0.4086, 0.0719, 0.7753], ["C", "4e", 0.4771, 0.6493, 0.7861], ["O", "4e", 0.0917, 0.5913, 0.926], ["O", "4e", 0.2073, 0.662, 0.0777], ["O", "4e", 0.1928, 0.1198, 0.2976], ["O", "4e", 0.2564, 0.1667, 0.8081], ["O", "4e", 0.4367, 0.1576, 0.4941], ["O", "4e", 0.4426, 0.2195, 0.2254], ["S", "4e", 0.2706, 0.668, 0.9963], ["F", "4e", 0.0864, 0.144, 0.0521], ["F", "4e", 0.232, 0.6446, 0.3848], ["F", "4e", 0.3311, 0.5845, 0.5192]], "relaxed_in": "r²SCAN+rVV10", "starting_structure": "a measured one from the Crystallography Open Database"}, "values": {"r²SCAN_gap_without_the_coupling_eV": 6.84, "r²SCAN_gap_with_the_coupling_eV": 6.84, "valence_top_at": "Γ", "conduction_bottom_at": "Γ", "valence_spin_splitting_meV": 0, "valence_spin_splitting_coefficient_α_eV_Å": 0, "conduction_spin_splitting_meV": 0, "conduction_spin_splitting_coefficient_α_eV_Å": 0}, "ground_state": {"method": "r²SCAN+rVV10", "program": "dft", "energy_above_hull_meV_per_atom": 248, "magnetic_order": "none"}, "notes_on_the_results": {"notes": ["Without the coupling, neither edge is a threefold level that lies clear of the other bands, so no split-off energy is given."]}, "run_times": {"this_property": ["r²SCAN single point, 2 runs (76 atoms): 12 s (16 k-points) and 21 s (48 k-points) on 16 vCPUs (AMD EPYC).", "r²SCAN single point with band energies, 2 runs (76 atoms, 16 k-points): 11 s (bands at 5 k-points) and 33 s (bands at 28 k-points) on 16 vCPUs (AMD EPYC).", "r²SCAN+SOC single point with band energies (76 atoms, 16 k-points, with a search for the band edges over many further k-points): 43 s on 16 vCPUs (AMD EPYC).", "Together these used 32 vCPU-minutes."]}}